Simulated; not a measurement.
{"formula": "HoCoGa", "space_group": "Pnma", "property": "surface energy and work function", "of": {"face": "(1 0 0)", "termination": "Ho, with Co at 0.94 Å beneath it as cut"}, "method": {"name": "r²SCAN on a slab", "program": "our DFT code", "known_error": "In our r²SCAN tests on four faces of Fe and Ni, work functions were 0.25 to 1.0 eV too low, and Fe's mean surface energy matched measurement; other magnets' are untested."}, "notes": ["The slab was started in the crystal's magnetic order, and no other was tried at the face.", "The surface stress is rough: in our test on one face of a metal, it went from 0.8 to 1.9 N/m with the mesh and the thickness.", "The moments are sizes, for each element's outermost atoms, however deep those lie. Each is within a sphere whose radius is about 0.4 of its atom's shortest bond, so a change in that bond at the face changes the value by that alone.", "The cut breaks 20.2 Ho–Ga (3.01 to 3.10 Å), 13.4 Ho–Ho (3.45 to 3.65 Å), 6.7 Co–Ga (2.50 Å) and 6.7 Ho–Co (2.83 Å) bonds per nm², for the two new faces together.", "The slab is bare and stoichiometric. A learned potential (PET-OMat) chose its cut and starting positions, from which r²SCAN relaxed it. A reconstruction may have been missed, and no other thickness was tried.", "The remaining notes are on the crystal's structure and ground state.", "Ho is calculated as trivalent, with its 4f electrons held in the core, so their moment and levels are left out. Its PAW file is pslibrary's, regenerated with an added f projector that was set by agreement with VASP.", "r²SCAN puts the magnetic metals Cr, Fe and Co too low in energy beside many of their compounds, so one that has been made can seem unstable, most of all where that element is among its competing phases.", "r²SCAN can give a metal moments that are too large, or that the real one lacks, and can choose the wrong order."], "caution": "The crystal's structure or ground state is in some doubt; see the notes after the results.", "values": {"surface_energy_J_per_m2": 1.66, "work_function_eV": 2.65, "tensile_surface_stress_averaged_over_directions_N_per_m": 1.3, "outer_atoms_move_out_from_slab_middle_A": {"Ho": -0.22}, "moment_within_spheres_of_topmost_atoms_μB": {"Co": 1.37}, "their_moment_within_spheres_in_the_crystal_μB": {"Co": 1.4}}, "structure": {"cell": {"a": 7.143, "b": 4.395, "c": 6.767}, "sites": [["Ho", "4c", 0.0219, 0.25, 0.195], ["Co", "4c", 0.3461, 0.25, 0.9304], ["Ga", "4c", 0.1945, 0.25, 0.6055]], "relaxed_in": "r²SCAN", "starting_structure": "a calculated one from the Materials Project", "slab": {"atoms": 24, "thickness_A": 14.3, "surface_cell": {"a": 4.39, "b": 6.77, "gamma": 90.0}}}, "ground_state": {"method": "r²SCAN", "program": "our DFT code", "energy_above_hull_meV_per_atom": 19, "magnetic_order_without_4f_moments": "antiferromagnetic"}, "notes_on_the_results": {"notes": ["The remaining notes are on the crystal's structure and ground state.", "Learned potentials relaxed some other structures of this formula and put them higher, and DFT didn't calculate them, so one may still be lower."]}, "run_times": {"this_property": ["The learned potential PET-OMat, first guess at the structure, which DFT may not use (12 atoms): 13 s on 4 vCPUs (AMD EPYC).", "The learned potential PET-OMat, screening and relaxations of candidate slabs, 3 runs (at most 96 atoms): from 44 s (1 face) to 5.3 min (15 faces) on 16 vCPUs (AMD EPYC), summing to 6.9 min.", "Our DFT code, r²SCAN relaxation in a fixed cell, 3 runs (spin-polarised, cell with vacuum): from 72 s (24 atoms, 54 k-points, 5 steps) to 2.6 min (24 atoms, 54 k-points, 6 steps) on 16 vCPUs (AMD EPYC), summing to 5.8 min.", "Our DFT code, r²SCAN single point, 6 runs (spin-polarised): from 75 s (12 atoms, 1,040 k-points) to 3.6 min (36 atoms, 78 k-points, cell with vacuum) on 16 vCPUs (AMD EPYC), summing to 13 min.", "Together these used 6.9 vCPU-hours.", "These runs were for 3 cuts of its faces together."]}}